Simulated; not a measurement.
{"formula": "Ca2AlTaO6", "space_group": "P2_1/c", "property": "Seebeck coefficient against doping and temperature", "of": {"carriers": "holes"}, "method": {"name": "Boltzmann equation at a constant relaxation time, on r²SCAN's bands with spin–orbit coupling", "program": "The DFT code and BoltzTraP2 26.3.1"}, "notes": ["BoltzTraP2 interpolated the bands from 246 k-points that symmetry leaves distinct, and misses further points near the edges by about 1 meV.", "Each mass is that of one parabolic band with as many holes and the same conductivity or Seebeck coefficient.", "The values without an axis are for grains of all orientations side by side. In so low a symmetry the axes are the conductivity's principal ones, which are found anew at each doping and temperature.", "While one sign of carrier conducts, the coefficient depends on how the relaxation time changes with energy, and not on its length. The second set of values has scattering in proportion to the density of states, which in doped crystals missed measurements by more, nearly always falling short, and sometimes had the wrong sign.", "Doping only moves the Fermi level in the static crystal's bands, which is crude at 10²¹ per cm³. Phonon drag and polarons are left out, and whether the crystal can be so doped or so heated isn't calculated.", "The remaining notes are on the crystal's structure and ground state.", "In a wide-gap oxide of Ti, V, Nb, Ta, Mo or W, the gap in r²SCAN is typically 0 to 15% below the measured edge of absorption, by our tests."], "caution": "Some of these results are doubtful; see the notes after them.", "values": {"net_doping_per_cm3": [1e+18, 1e+19, 1e+20, 1e+21], "seebeck_coefficient_microvolt_per_K": {"300 K": [784, 586, 388, 198], "600 K": [861, 663, 464, 268], "900 K": [900, 702, 504, 306]}, "seebeck_coefficient_with_scattering_by_density_of_states_microvolt_per_K": {"300 K": [728, 530, 332, 144], "600 K": [820, 621, 424, 230], "900 K": [872, 674, 476, 280]}, "seebeck_coefficient_by_axis_microvolt_per_K": {"best conducting": {"300 K": [778, 579, 382, 190], "600 K": [850, 652, 454, 258], "900 K": [892, 693, 495, 323]}, "second": {"300 K": [783, 585, 387, 197], "600 K": [857, 659, 461, 264], "900 K": [917, 719, 521, 298]}, "third": {"300 K": [793, 595, 398, 208], "600 K": [877, 679, 481, 285], "900 K": [891, 692, 494, 296]}}, "conductivity_over_relaxation_time_1e18_per_ohm_m_s": {"300 K": [0.0069, 0.069, 0.69, 6.6], "600 K": [0.0054, 0.054, 0.54, 5.3], "900 K": [0.0045, 0.045, 0.45, 4.4]}, "conductivity_over_relaxation_time_by_axis_1e18_per_ohm_m_s": {"best conducting": {"300 K": [0.008, 0.08, 0.8, 7.6], "600 K": [0.0058, 0.058, 0.58, 5.6], "900 K": [0.0046, 0.046, 0.46, 4.5]}, "second": {"300 K": [0.007, 0.07, 0.69, 6.6], "600 K": [0.0054, 0.054, 0.54, 5.2], "900 K": [0.0046, 0.046, 0.46, 4.5]}, "third": {"300 K": [0.0058, 0.058, 0.58, 5.7], "600 K": [0.0051, 0.051, 0.51, 5.0], "900 K": [0.0043, 0.043, 0.43, 4.2]}}, "fermi_level_below_the_valence_band_top_eV": {"300 K": [-0.18, -0.12, -0.06, 0.01], "600 K": [-0.41, -0.29, -0.17, -0.04], "900 K": [-0.66, -0.48, -0.3, -0.12]}, "conductivity_mass_in_electron_masses": {"300 K": [4.1, 4.1, 4.1, 4.3], "600 K": [5.2, 5.2, 5.2, 5.4], "900 K": [6.2, 6.2, 6.3, 6.4]}, "seebeck_mass_in_electron_masses": {"300 K": [9.5, 9.5, 9.5, 9.4], "600 K": [8.6, 8.6, 8.6, 8.5], "900 K": [7.8, 7.8, 7.8, 7.7]}, "highest_power_factor_over_relaxation_time_1e10_W_per_m_K2_s": {"300 K": 26, "600 K": 38, "900 K": 41}, "doping_at_that_power_factor_per_cm3": {"300 K": 1e+21, "600 K": 1e+21, "900 K": 1e+21}, "seebeck_coefficient_at_that_power_factor_microvolt_per_K": {"300 K": 198, "600 K": 268, "900 K": 306}, "gap_of_these_bands_eV": 4.68}, "structure": {"cell": {"a": 5.361, "b": 5.423, "c": 9.299, "beta": 125.07}, "sites": [["Ca", "4e", 0.2415, 0.0359, 0.749], ["Al", "2a", 0, 0, 0], ["Ta", "2d", 0.5, 0, 0.5], ["O", "4e", 0.1705, 0.2173, 0.4627], ["O", "4e", 0.2449, 0.709, 0.4621], ["O", "4e", 0.3172, 0.0163, 0.2452]], "relaxed_in": "r²SCAN", "starting_structure": "a calculated one from the Open Quantum Materials Database"}, "ground_state": {"method": "r²SCAN", "program": "dft", "energy_above_hull_meV_per_atom": 0, "magnetic_order": "none"}, "notes_on_the_results": {"notes": ["The bands have a gap of 4.68 eV, against a gap of 4.77 eV without spin–orbit coupling.", "Within 0.3 eV of their top, the valence bands have maxima at the zone-boundary point k = (0.5, 0.5, −0.5) (one valley, shared by 2 bands), at the zone-boundary point k = (0, 0, 0.5) (one valley, shared by 2 bands, 0.04 eV lower), at a point near k = (0, 0, 0.21) (2 valleys, 0.10 eV lower), at Γ (one valley, 0.18 eV lower) and further off at other points. Here k is in the reciprocal axes of the conventional cell. Valleys with a barrier of under 15 meV between them count as one.", "The highest power factor is sought among the dopings of 10¹⁷ to 10²¹ per cm³ that give the coefficient the carriers' own sign, and leave the Fermi level within 0.5 eV of the gap. At 300, 600 and 900 K it is still rising at one of those limits."], "on_the_method": {"known_error": "In our only tests with gaps over 1 eV in r²SCAN, on three oxides and TiCoSb, whose gaps reach 2.2 eV, it fell short of all 14 measured coefficients, typically by a third."}}, "run_times": {"this_property": ["r²SCAN+SOC single point with band energies, 2 runs (20 atoms, 36 k-points): 35 s (bands at 63 k-points) and 1.8 min (bands at 223 k-points) on 16 vCPUs (AMD EPYC).", "BoltzTraP2, band interpolation and Boltzmann transport (20 atoms, 20 bands, 246 irreducible k-points): 8 s on 4 vCPUs (AMD EPYC).", "BoltzTraP2, band interpolation and search for valleys (20 atoms, 20 bands, 246 irreducible k-points): 3 s on 4 vCPUs (AMD EPYC).", "Together these used 38 vCPU-minutes."]}}